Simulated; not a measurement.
{"formula": "V2Ni5Rh2", "space_group": "P-1", "property": "optical response and colour of a metal", "method": {"name": "r²SCAN", "program": "dft", "known_error": "In our tests on 21 metals, its reflectance near 633 nm missed the measured one by 4 percentage points in the median, but by 19 to 28 in copper, TiN and AuAl₂, and in an earlier test by 38 in VN."}, "notes": ["The spectrum is that of independent particles, without local fields or spin–orbit coupling. The free electrons' damping isn't calculated, but taken as 0.1 eV. The transitions between bands are smeared by 0.1 eV, and their lifetimes, which would smooth peaks and dips, are left out.", "A reflectance is a flat surface's at normal incidence, and the colour is that of its mirror reflection in daylight. They and ε are means over polarisations. The film is free-standing and has that mean ε, and the sunlight is AM1.5G. The sphere is far smaller than the wavelength, and a value for a range is a mean over photon energy.", "The lowest plasmon is taken as the first energy at which ε₁ rises through zero with an ε₂ under 2, or under 5 if that zero is sharp. The strongest peak of energy loss can lie far higher. Over 8 eV ε₁ often grazes zero, so the plasmon can be many eV wide, and another zero could have counted. Its energy hasn't been tested against measurement."], "values": {"unscreened_plasma_energy_of_free_electrons_eV": 3.36, "least_unscreened_plasma_energy_over_polarisations_eV": 2.61, "polarisation_of_plasmon_and_onset": "in the direction in which the crystal conducts best", "lowest_plasmon_eV": 11.34, "interband_onset_eV": null, "reflectance_percent": {"450 nm": 69, "550 nm": 69, "633 nm": 68, "650 nm": 68}, "permittivity_at_633_nm": {"ε1": -9.5, "ε2": 40}, "interband_ε2": {"0.5 eV": 158, "0.75 eV": 103, "1 eV": 69, "1.25 eV": 53, "1.5 eV": 45, "2 eV": 39, "3 eV": 18, "5 eV": 6.8}, "plasmonic_quality_−ε1/ε2_at_633_nm": 0.24, "colour_CIELAB": {"L*": 87, "a*": 0, "b*": 0, "C*": 1}, "sunlight_absorbed_by_an_opaque_piece_percent": 29, "daylight_through_a_10_nm_film_percent": 11, "width_of_hyperbolic_range_eV": 0.0, "absorption_of_a_small_sphere_in_water_um2_per_um3": {"400 to 700 nm": 8.7, "700 to 1350 nm": 2.8}, "mean_interband_ε2_from_800_to_2500_nm": 79}, "structure": {"cell": {"a": 4.386, "b": 4.42, "c": 5.742, "alpha": 82.49, "beta": 75, "gamma": 80.57}, "sites": [["V", "2i", 0.2206, 0.4354, 0.1319], ["Ni", "1a", 0, 0, 0], ["Ni", "2i", 0.104, 0.2149, 0.5683], ["Ni", "2i", 0.4451, 0.8912, 0.2094], ["Rh", "2i", 0.3284, 0.666, 0.6746]], "relaxed_in": "r²SCAN", "starting_structure": "a calculated one from the Alexandria database"}, "ground_state": {"method": "r²SCAN", "program": "dft", "energy_above_hull_meV_per_atom": 103, "magnetic_order": "none"}, "notes_on_the_results": {"notes": ["The free electrons' plasma energy is 3.36 eV (3.9 at 37° from a, 3.4 at 50° from b and 2.6 at 25° from c). The plasmon is given for light polarised in the direction in which the crystal conducts best. With the transitions between bands, the lowest plasmon lies at 11.34 eV, where that polarisation's ε₁ rises through zero and ε₂, with the free electrons' part, is 1.7.", "For light polarised in the direction in which the crystal conducts best, the ε₂ of the transitions between bands is already over 1 at 0.3 eV, the lowest energy that is looked at, so no onset is given. A clear window, in which it stays under 1 just above the plasmon, is looked for only where the plasmon lies under 5 eV.", "The absorption of a small sphere of it in water has no strong, clear peak between 0.5 and 5 eV, but rises to 75 μm² per μm³ by 5 eV. The sphere's plasmon needs ε₁ near −3.5 and a small ε₂.", "From 0.3 eV, the lowest energy that is looked at, to 0.66 eV, ε₁ is negative for one polarisation and positive for another. But to count as hyperbolic it has to be larger in size than ε₂ in both, and no such range is 0.05 eV wide. Within that stretch it comes nearest at 0.31 eV, where ε is −108 + 342i at 28° from b and 38 + 219i at 22° from c."]}, "run_times": {"this_property": ["r²SCAN single point with independent-particle optics (9 atoms, 600 k-points, 300-point k-mesh for the optics, 157 bands, k·p interpolation between the k-points): 98 s on 16 vCPUs (Intel Xeon)."]}}